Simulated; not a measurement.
{"material": "amorphous Ta₄₂Hf₃₀Sr₁₅Zr₁₃ oxide", "family": "amorphous high-κ oxides", "design": {"base": "Ta", "second": "Sr", "second_percent": 15, "third": "Zr", "third_percent": 13, "fourth": "Hf", "fourth_percent": 30, "nitrogen": 0}, "nominal_atomic_percent": {"Hf": 9.8, "O": 67.32, "Sr": 4.9, "Ta": 13.73, "Zr": 4.25}, "method": "One cell of this glass, which learned potentials quenched from the melt and DFT then relaxed. One cell's values scatter about the glass's. Springs kept the hot anions from pairing. So fast a quench leaves more disorder than a real glass has, and the composition may really crystallise or unmix. VASP then calculated the cells in r²SCAN+rVV10 at one k-point, without spin. A learned potential proposes how the ions follow a strain or a field, and directions in which it slides are pinned. That can leave one cell's modulus a fifth too high. The moduli are Voigt's averages, an upper bound. Neighbours are counted within 1.32 times the cation's usual distance to its three nearest anions, and their means are over the cations. The mean bond length averages each kind of bond's median. The formation energy is from the elements' crystals and molecules, with no correction. The electrons' responses are plain r²SCAN's. The spectrum is of independent electrons on a finer mesh, with the empty bands raised by HSE06's shift. Tauc's line is fitted where α is 30,000 to 200,000 per cm, and no gap is given where it ends well below the cells' lowest transitions. The index is at 633 nm, from ε∞ in a finite field, with that spectrum's dispersion.", "check_against_measurements": {"summary": "Against measurements on dense films and bulk glasses of oxides and oxynitrides, this method's mean error, and its root-mean-square error in a change, were: density 1% low and 5% (45 cases); Young's modulus 18% low and 21% (29 cases); index 1% high and 3% (34 cases); dielectric constant κ 3% low and 37% (76 cases); Tauc gap 13% low and 23% (31 cases, and 1 with no value). Over amorphous materials of all sorts, they were 1% high and 2% for 50 bond lengths, and 1% high and 13% for 53 coordination numbers. No formation energy or thermal conductivity was compared.", "properties": {"density": {"bar": "met", "least_change_taken_as_resolved": "12%"}, "Young's modulus": {"bar": "missed, with an error in a change of 21% (23% among films), against a bar of 11% and 64% for predicting no change", "least_change_taken_as_resolved": "26%"}, "refractive index": {"bar": "missed, with an error in a change of 4.1% among films, against a bar of 3.5% and 19% for predicting no change", "least_change_taken_as_resolved": "7%"}, "dielectric constant κ": {"bar": "missed, with an error in a change of 37% (45% among films), against a bar of 15% and 90% for predicting no change", "least_change_taken_as_resolved": "57%"}, "Tauc gap": {"bar": "missed, with an error in a change of 23%, against a bar of 9% and 39% for predicting no change", "least_change_taken_as_resolved": "26%"}, "mean bond length": {"bar": "missed, with an error in a change of 2.7% among films, against a bar of 2% and 22% for predicting no change", "least_change_taken_as_resolved": "4%"}, "mean coordination number": {"bar": "missed, with an error in a change of 13% (15% among films), against a bar of 10% and 69% for predicting no change", "least_change_taken_as_resolved": "17%"}}}, "atoms_in_the_cell": {"Hf": 10, "O": 68, "Sr": 5, "Ta": 14, "Zr": 4}, "density_g_per_cm3": 7.655, "youngs_modulus_gpa": 109.625, "mean_coordination": 6.364, "mean_bond_length_angstrom": 2.155, "formation_energy_ev_per_atom": -3.391, "static_dielectric_constant": 18.585, "refractive_index": 2.059, "tauc_gap_ev": 4.875, "bulk_modulus_gpa": 107.834, "shear_modulus_gpa": 41.195, "electronic_dielectric_constant": 4.096, "hse06_gap_between_levels_at_gamma_ev": 4.932, "failures": [], "structure_from_the_learned_potential": {"cubic_cell_side_angstrom": 11.137, "positions_angstrom": {"Hf": [[4.373, 2.136, 10.181], [10.162, 1.362, 2.471], [6.491, 0.183, 8.445], [6.841, 1.325, 2.944], [6.154, 7.407, 0.985], [4.96, 0.814, 5.58], [1.213, 4.385, 3.352], [4.217, 3.775, 7.352], [4.33, 4.639, 1.48], [1.369, 1.257, 8.914]], "O": [[8.602, 3.216, 10.377], [8.053, 3.435, 6.787], [2.982, 5.36, 7.412], [7.909, 10.822, 9.982], [3.267, 0.075, 1.967], [1.271, 1.798, 6.99], [5.432, 4.678, 8.672], [5.621, 2.234, 8.09], [5.415, 0.167, 3.796], [3.582, 5.396, 10.798], [2.297, 5.151, 1.852], [8.66, 1.381, 4.135], [7.625, 10.456, 2.515], [5.104, 0.322, 9.907], [4.86, 10.688, 7.161], [6.141, 3.205, 10.582], [11.012, 2.507, 9.768], [4.457, 4.995, 3.484], [10.172, 7.76, 2.372], [7.405, 7.47, 2.715], [2.341, 10.695, 8.594], [7.039, 9.443, 7.906], [10.99, 5.576, 7.054], [9.971, 10.37, 3.218], [6.675, 8.795, 5.162], [2.387, 1.167, 10.769], [9.697, 7.342, 9.526], [0.45, 2.674, 1.994], [0.341, 1.175, 4.349], [2.73, 7.597, 10.106], [1.707, 7.727, 6.825], [4.194, 7.127, 1.549], [10.685, 0.139, 9.16], [3.714, 2.779, 0.913], [8.068, 5.102, 8.776], [8.111, 1.637, 8.529], [6.369, 2.36, 4.776], [6.98, 0.508, 6.373], [9.322, 9.561, 5.602], [7.619, 5.02, 3.868], [8.567, 2.661, 2.093], [2.933, 0.181, 5.386], [5.586, 4.611, 5.981], [1.448, 6.148, 4.407], [9.444, 0.724, 0.637], [10.399, 4.887, 3.293], [1.029, 9.495, 4.016], [9.103, 7.149, 4.665], [1.899, 8.439, 1.6], [4.062, 8.774, 5.595], [0.704, 0.119, 1.726], [6.187, 5.384, 1.097], [5.883, 6.925, 7.325], [5.993, 3.199, 2.368], [6.54, 0.994, 0.972], [1.504, 3.828, 5.32], [3.073, 2.692, 8.767], [0.438, 6.454, 0.201], [5.795, 7.28, 10.191], [2.513, 2.508, 3.333], [4.09, 8.505, 8.174], [8.858, 5.776, 1.027], [0.635, 10.053, 6.649], [9.871, 0.859, 6.426], [10.724, 9.17, 0.339], [3.843, 2.508, 5.783], [5.606, 9.456, 0.836], [8.05, 8.512, 0.423]], "Sr": [[8.005, 5.894, 6.504], [3.394, 9.887, 10.645], [10.501, 4.929, 9.373], [3.769, 9.203, 3.274], [9.611, 9.366, 8.132]], "Ta": [[7.202, 10.405, 0.625], [10.844, 10.569, 5.169], [1.948, 1.922, 5.269], [2.315, 6.748, 0.565], [2.249, 1.505, 1.61], [1.463, 5.982, 6.284], [9.778, 7.549, 0.196], [7.166, 3.528, 8.845], [5.621, 8.67, 6.798], [9.072, 6.175, 3.072], [8.319, 1.736, 5.995], [9.499, 1.336, 10.0], [0.308, 9.394, 2.204], [5.959, 4.203, 4.221]], "Zr": [[4.43, 6.614, 9.038], [2.676, 9.553, 6.937], [7.584, 3.882, 0.907], [8.187, 8.965, 3.952]]}}, "structure_relaxed_by_dft": {"cubic_cell_side_angstrom": 11.043, "positions_angstrom": {"Hf": [[4.528, 1.892, 10.307], [10.06, 1.368, 2.448], [6.58, 0.13, 8.321], [6.749, 1.391, 2.893], [6.052, 7.356, 0.956], [4.975, 0.754, 5.538], [1.16, 4.355, 3.343], [4.151, 3.619, 7.408], [4.258, 4.632, 1.516], [1.5, 1.242, 8.928]], "O": [[8.586, 3.209, 10.237], [7.959, 3.492, 6.711], [2.887, 5.188, 7.42], [7.913, 10.847, 9.94], [3.229, 0.166, 2.273], [1.412, 1.844, 7.016], [5.403, 4.592, 8.626], [5.62, 2.099, 8.09], [5.498, 0.058, 3.804], [3.502, 5.308, 10.69], [2.199, 5.084, 1.808], [8.605, 1.387, 4.094], [7.571, 10.521, 2.258], [5.311, 0.012, 9.934], [4.895, 10.561, 7.139], [6.16, 3.134, 10.496], [0.013, 2.526, 9.69], [4.369, 5.031, 3.52], [10.079, 7.709, 2.27], [7.324, 7.49, 2.666], [2.376, 10.568, 8.484], [7.096, 9.295, 7.822], [10.778, 5.553, 6.956], [9.86, 10.305, 3.153], [6.624, 8.672, 5.122], [2.536, 0.934, 10.777], [9.58, 7.277, 9.395], [0.456, 2.682, 2.0], [0.399, 1.168, 4.29], [2.542, 7.399, 9.879], [1.702, 7.593, 6.798], [4.083, 6.974, 1.529], [10.714, 0.136, 9.065], [3.666, 2.76, 0.92], [7.997, 5.126, 8.73], [8.156, 1.64, 8.331], [6.303, 2.343, 4.739], [7.003, 0.474, 6.274], [9.175, 9.595, 5.537], [7.519, 5.084, 3.92], [8.4, 2.594, 2.026], [2.936, 0.16, 5.355], [5.469, 4.533, 6.022], [1.4, 6.127, 4.364], [9.52, 0.86, 0.586], [10.234, 4.829, 3.287], [1.006, 9.393, 3.926], [9.065, 7.237, 4.584], [1.883, 8.415, 1.442], [4.055, 8.676, 5.53], [0.699, 0.136, 1.698], [6.084, 5.35, 0.995], [5.833, 6.806, 7.276], [5.918, 3.275, 2.38], [6.079, 1.054, 0.987], [1.442, 3.817, 5.326], [3.199, 2.564, 8.926], [0.321, 6.403, 0.198], [5.587, 7.326, 10.094], [2.511, 2.603, 3.36], [4.033, 8.392, 8.096], [8.709, 5.775, 1.007], [0.622, 9.924, 6.561], [9.895, 0.929, 6.344], [10.536, 9.161, 0.267], [3.861, 2.466, 5.748], [5.363, 9.326, 1.02], [7.811, 8.499, 0.301]], "Sr": [[8.071, 5.968, 6.486], [3.382, 9.592, 10.426], [10.471, 4.911, 9.324], [3.753, 9.059, 3.217], [9.69, 9.264, 8.032]], "Ta": [[6.832, 10.404, 0.488], [10.756, 10.496, 5.078], [1.984, 1.91, 5.246], [2.211, 6.635, 0.507], [2.233, 1.503, 1.66], [1.4, 5.857, 6.232], [9.562, 7.557, 0.153], [7.148, 3.523, 8.725], [5.59, 8.556, 6.768], [8.964, 6.179, 3.057], [8.307, 1.769, 5.965], [9.523, 1.358, 9.861], [0.301, 9.32, 2.111], [5.864, 4.222, 4.265]], "Zr": [[4.314, 6.479, 8.935], [2.648, 9.428, 6.836], [7.534, 3.918, 0.853], [8.057, 9.022, 3.866]]}}, "run_times": ["melt and quench on the learned potential PET-MAD-S 1.6 (with VASP's single points, to correct its pressure), 6 runs (101 to 104 atoms): 3,739 to 4,314 s each on 4 vCPUs (Intel Xeon).", "r²SCAN+rVV10 relaxation in VASP, 6 runs (101 to 104 atoms): 425 to 2,055 s each on 16 vCPUs (AMD EPYC, Intel Xeon).", "r²SCAN response to a field in VASP, 4 runs (101 to 104 atoms): 1,502 to 2,838 s each on 16 vCPUs (AMD EPYC, Intel Xeon).", "r²SCAN+rVV10 force constants in VASP, 4 runs (101 to 104 atoms): 664 to 1,543 s each on 16 vCPUs (AMD EPYC).", "r²SCAN+rVV10 elastic constants in VASP, 6 runs (101 to 104 atoms): 869 to 2,617 s each on 16 vCPUs (AMD EPYC, Intel Xeon).", "HSE06 levels in VASP, 4 runs (101 to 104 atoms): 237 to 562 s each on 16 vCPUs (AMD EPYC, Intel Xeon).", "r²SCAN optical spectrum in VASP, 4 runs (101 to 104 atoms): 622 to 1,370 s each on 16 vCPUs (AMD EPYC, Intel Xeon)."]}